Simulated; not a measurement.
{"formula": "GaP3O9", "space_group": "Cc", "property": "electric field gradients and quadrupole couplings", "method": {"name": "r²SCAN", "program": "dft", "known_error": "In our tests on 74 crystals, 83 quadrupole couplings of various elements lay typically 10% from the measured ones, and within 25% four times in five, though small ones can be far off."}, "notes": ["The gradients are for atoms at rest. Vzz is the tensor's principal value of largest size. A coupling is the size of eQVzz/h, for the isotope's tabulated quadrupole moment Q (Stone, IAEA, INDC(NDS)-0833, 2021). A site's number counts its element's sites in the structure's order.", "The remaining notes are on the crystal's structure and ground state.", "The gap in r²SCAN is typically 20 to 30% too narrow, by our tests."], "caution": "Some of these results are doubtful; see the notes after them.", "structure": {"cell": {"a": 13.024, "b": 18.955, "c": 9.331, "beta": 126.84}, "sites": [["Ga", "4a", 0, 0.0791, 0], ["Ga", "4a", 0.0023, 0.411, 0.0039], ["Ga", "4a", 0.4806, 0.2561, 0.9679], ["P", "4a", 0.1256, 0.1951, 0.3029], ["P", "4a", 0.1276, 0.1362, 0.8103], ["P", "4a", 0.1428, 0.4729, 0.8371], ["P", "4a", 0.2249, 0.3532, 0.711], ["P", "4a", 0.2507, 0.3156, 0.2543], ["P", "4a", 0.2661, 0.0181, 0.7755], ["P", "4a", 0.3501, 0.1379, 0.6574], ["P", "4a", 0.3536, 0.1987, 0.1548], ["P", "4a", 0.3668, 0.469, 0.681], ["O", "4a", 0.0128, 0.2113, 0.3006], ["O", "4a", 0.0252, 0.1098, 0.8225], ["O", "4a", 0.0448, 0.4652, 0.8701], ["O", "4a", 0.0864, 0.169, 0.6386], ["O", "4a", 0.0961, 0.1626, 0.1364], ["O", "4a", 0.1256, 0.4684, 0.2191], ["O", "4a", 0.1291, 0.3057, 0.5634], ["O", "4a", 0.132, 0.3392, 0.0786], ["O", "4a", 0.1503, 0.4003, 0.761], ["O", "4a", 0.1537, 0.0187, 0.1186], ["O", "4a", 0.215, 0.2621, 0.3508], ["O", "4a", 0.2171, 0.1441, 0.4654], ["O", "4a", 0.2169, 0.1904, 0.9673], ["O", "4a", 0.2259, 0.0745, 0.8594], ["O", "4a", 0.2677, 0.4062, 0.6226], ["O", "4a", 0.2816, 0.476, 0.0242], ["O", "4a", 0.3347, 0.0615, 0.7096], ["O", "4a", 0.335, 0.2719, 0.2167], ["O", "4a", 0.3377, 0.3693, 0.3889], ["O", "4a", 0.3388, 0.3224, 0.8791], ["O", "4a", 0.3575, 0.1898, 0.783], ["O", "4a", 0.367, 0.0236, 0.4343], ["O", "4a", 0.3756, 0.1423, 0.2811], ["O", "4a", 0.4012, 0.4984, 0.8528], ["O", "4a", 0.4555, 0.21, 0.1304], ["O", "4a", 0.4575, 0.139, 0.6421], ["O", "4a", 0.4772, 0.4476, 0.6814]], "relaxed_in": "r²SCAN", "starting_structure": "a calculated one from the Materials Project"}, "values": {"sites": {"Ga1": {"Vzz_1e21_V_per_m2": 2.16, "asymmetry": 0.74, "Vzz_axis": "at 84° to its shortest bond (to O)", "isotope": "69Ga", "quadrupole_coupling_size_MHz": 8.94, "highest_NQR_line_MHz": 4.87}, "Ga2": {"Vzz_1e21_V_per_m2": 3.07, "asymmetry": 0.16, "Vzz_axis": "towards a neighbouring O", "isotope": "69Ga", "quadrupole_coupling_size_MHz": 12.7, "highest_NQR_line_MHz": 6.37}, "Ga3": {"Vzz_1e21_V_per_m2": -1.09, "asymmetry": 0.83, "Vzz_axis": "towards a neighbouring O", "isotope": "69Ga", "quadrupole_coupling_size_MHz": 4.52, "highest_NQR_line_MHz": 2.51}, "P1": {"Vzz_1e21_V_per_m2": -6.64, "asymmetry": 0.64}, "P2": {"Vzz_1e21_V_per_m2": -6.68, "asymmetry": 0.63}, "P3": {"Vzz_1e21_V_per_m2": -6.6, "asymmetry": 0.54}, "P4": {"Vzz_1e21_V_per_m2": -6.63, "asymmetry": 0.84}, "P5": {"Vzz_1e21_V_per_m2": -6.6, "asymmetry": 0.82}, "P6": {"Vzz_1e21_V_per_m2": -6.55, "asymmetry": 0.86}, "P7": {"Vzz_1e21_V_per_m2": -6.38, "asymmetry": 0.57}, "P8": {"Vzz_1e21_V_per_m2": -6.56, "asymmetry": 0.58}, "P9": {"Vzz_1e21_V_per_m2": -6.51, "asymmetry": 0.69}, "O1": {"Vzz_1e21_V_per_m2": 10.5, "asymmetry": 0.21, "isotope": "17O", "quadrupole_coupling_size_MHz": 6.51, "highest_NQR_line_MHz": 1.94}, "O2": {"Vzz_1e21_V_per_m2": 10.8, "asymmetry": 0.16, "isotope": "17O", "quadrupole_coupling_size_MHz": 6.7, "highest_NQR_line_MHz": 2.0}, "O3": {"Vzz_1e21_V_per_m2": 10.7, "asymmetry": 0.11, "isotope": "17O", "quadrupole_coupling_size_MHz": 6.65, "highest_NQR_line_MHz": 1.99}, "O4": {"Vzz_1e21_V_per_m2": 10.9, "asymmetry": 0.34, "isotope": "17O", "quadrupole_coupling_size_MHz": 6.76, "highest_NQR_line_MHz": 1.99}, "O5": {"Vzz_1e21_V_per_m2": 10.2, "asymmetry": 0.36, "isotope": "17O", "quadrupole_coupling_size_MHz": 6.33, "highest_NQR_line_MHz": 1.85}, "O6": {"Vzz_1e21_V_per_m2": 11.0, "asymmetry": 0.08, "isotope": "17O", "quadrupole_coupling_size_MHz": 6.78, "highest_NQR_line_MHz": 2.03}, "O7": {"Vzz_1e21_V_per_m2": 11.0, "asymmetry": 0.15, "isotope": "17O", "quadrupole_coupling_size_MHz": 6.78, "highest_NQR_line_MHz": 2.02}, "O8": {"Vzz_1e21_V_per_m2": 10.4, "asymmetry": 0.29, "isotope": "17O", "quadrupole_coupling_size_MHz": 6.44, "highest_NQR_line_MHz": 1.9}, "O9": {"Vzz_1e21_V_per_m2": 14.9, "asymmetry": 0.22, "isotope": "17O", "quadrupole_coupling_size_MHz": 9.23, "highest_NQR_line_MHz": 2.74}, "O10": {"Vzz_1e21_V_per_m2": 11.1, "asymmetry": 0.08, "isotope": "17O", "quadrupole_coupling_size_MHz": 6.85, "highest_NQR_line_MHz": 2.05}, "O11": {"Vzz_1e21_V_per_m2": 14.7, "asymmetry": 0.26, "isotope": "17O", "quadrupole_coupling_size_MHz": 9.09, "highest_NQR_line_MHz": 2.69}, "O12": {"Vzz_1e21_V_per_m2": 14.7, "asymmetry": 0.3, "isotope": "17O", "quadrupole_coupling_size_MHz": 9.12, "highest_NQR_line_MHz": 2.69}, "O13": {"Vzz_1e21_V_per_m2": 14.9, "asymmetry": 0.33, "isotope": "17O", "quadrupole_coupling_size_MHz": 9.22, "highest_NQR_line_MHz": 2.71}, "O14": {"Vzz_1e21_V_per_m2": 14.5, "asymmetry": 0.25, "isotope": "17O", "quadrupole_coupling_size_MHz": 9.0, "highest_NQR_line_MHz": 2.67}, "O15": {"Vzz_1e21_V_per_m2": 14.6, "asymmetry": 0.25, "isotope": "17O", "quadrupole_coupling_size_MHz": 9.01, "highest_NQR_line_MHz": 2.67}, "O16": {"Vzz_1e21_V_per_m2": 14.5, "asymmetry": 0.39, "isotope": "17O", "quadrupole_coupling_size_MHz": 8.95, "highest_NQR_line_MHz": 2.61}, "O17": {"Vzz_1e21_V_per_m2": 15.0, "asymmetry": 0.27, "isotope": "17O", "quadrupole_coupling_size_MHz": 9.26, "highest_NQR_line_MHz": 2.74}, "O18": {"Vzz_1e21_V_per_m2": 14.5, "asymmetry": 0.25, "isotope": "17O", "quadrupole_coupling_size_MHz": 8.99, "highest_NQR_line_MHz": 2.67}, "O19": {"Vzz_1e21_V_per_m2": 10.9, "asymmetry": 0.22, "isotope": "17O", "quadrupole_coupling_size_MHz": 6.76, "highest_NQR_line_MHz": 2.01}, "O20": {"Vzz_1e21_V_per_m2": 10.5, "asymmetry": 0.21, "isotope": "17O", "quadrupole_coupling_size_MHz": 6.48, "highest_NQR_line_MHz": 1.93}, "O21": {"Vzz_1e21_V_per_m2": 10.4, "asymmetry": 0.14, "isotope": "17O", "quadrupole_coupling_size_MHz": 6.45, "highest_NQR_line_MHz": 1.93}, "O22": {"Vzz_1e21_V_per_m2": 10.6, "asymmetry": 0.25, "isotope": "17O", "quadrupole_coupling_size_MHz": 6.57, "highest_NQR_line_MHz": 1.95}, "O23": {"Vzz_1e21_V_per_m2": 10.7, "asymmetry": 0.1, "isotope": "17O", "quadrupole_coupling_size_MHz": 6.65, "highest_NQR_line_MHz": 1.99}, "O24": {"Vzz_1e21_V_per_m2": 10.3, "asymmetry": 0.4, "isotope": "17O", "quadrupole_coupling_size_MHz": 6.4, "highest_NQR_line_MHz": 1.87}, "O25": {"Vzz_1e21_V_per_m2": 10.6, "asymmetry": 0.14, "isotope": "17O", "quadrupole_coupling_size_MHz": 6.55, "highest_NQR_line_MHz": 1.96}, "O26": {"Vzz_1e21_V_per_m2": 10.4, "asymmetry": 0.11, "isotope": "17O", "quadrupole_coupling_size_MHz": 6.41, "highest_NQR_line_MHz": 1.92}, "O27": {"Vzz_1e21_V_per_m2": 10.4, "asymmetry": 0.17, "isotope": "17O", "quadrupole_coupling_size_MHz": 6.43, "highest_NQR_line_MHz": 1.92}}}, "ground_state": {"method": "r²SCAN", "program": "dft", "energy_above_hull_meV_per_atom": 0, "magnetic_order": "none"}, "notes_on_the_results": {"notes": ["By Löwdin's projections, Ga1's p orbital along the axis of Vzz holds 0.40 electrons, and the two across it 0.41 each on average; Ga2's p orbital along the axis of Vzz holds 0.41 electrons, and the two across it 0.41 each on average; Ga3's p orbital along the axis of Vzz holds 0.41 electrons, and the two across it 0.41 each on average. These counts move charge from anions to cations, so they compare only between sites with like neighbours, and to about 0.03 electron. In our tests an imbalance of under 0.2 electron followed the gradient poorly.", "Where the asymmetry is near 1, Vzz's sign and axis say little."]}, "run_times": {"this_property": ["r²SCAN single point with electric field gradients (78 atoms, 45 k-points): 52 s on 16 vCPUs (AMD EPYC).", "r²SCAN single point (78 atoms, 45 k-points): 69 s on 16 vCPUs (AMD EPYC).", "Together these used 32 vCPU-minutes."]}}